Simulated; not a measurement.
{"formula": "Ba2PuO3N", "space_group": "Immm", "property": "effective masses", "method": {"name": "r²SCAN without spin–orbit coupling or phonons, as the bare bands' conductivity masses, averaged over each edge's carriers at 300 K", "program": "The DFT code and BoltzTraP2 26.3.1"}, "notes": ["A carrier's mass is the harmonic mean over directions.", "The distance to the next band is the least at one k-point, among the states within 0.1 eV of the edge.", "The masses are averaged over magnetic domains.", "The moments are held in their order, which a real crystal may have lost at 300 K. Another order, even of nearly the same energy, can halve or double a heavy mass.", "In reality an actinide's 5f bands are much changed by spin–orbit coupling and by correlation, which are left out, so the figures for any edge that is made of them are only a rough guide.", "The remaining notes are on the crystal's structure and ground state.", "A partly filled 5f shell has several states in r²SCAN, and a calculation can end in one that is up to 0.1 eV per atom above the lowest, with another gap and another ranking of the magnetic orders.", "r²SCAN puts the filled 5f levels of plutonium too high and the empty ones too low, so the real gap may be much wider than r²SCAN's, as it was by 1.5 to 2 eV in our tests of three dioxides.", "r²SCAN can choose the wrong magnetic order, or give one to a crystal that really has none."], "caution": "Some of these results are doubtful; see the notes after them.", "structure": {"cell": {"a": 4.193, "b": 4.424, "c": 13.649}, "sites": [["Ba", "4i", 0, 0, 0.3523], ["Pu", "2a", 0, 0, 0], ["O", "2d", 0.5, 0, 0.5], ["O", "4i", 0, 0, 0.1614], ["N", "2b", 0, 0.5, 0.5]], "relaxed_in": "r²SCAN", "starting_structure": "a calculated one from the Alexandria database"}, "values": {"electron_mass_mₑ": 7.2, "electron_masses_by_direction_mₑ": {"along b": 6.3, "along a": 6.7, "along c": 9.3}, "electron_density_of_states_mass_mₑ": 7.0, "effective_density_of_conduction_states_at_300_K_per_cm3": 4.6e+20, "distance_to_the_next_conduction_band_of_its_spin_eV": 0.35, "hole_mass_mₑ": 34, "hole_masses_by_direction_mₑ": {"along a": 30, "along c": 32, "along b": 41}, "hole_density_of_states_mass_mₑ": 16, "effective_density_of_valence_states_at_300_K_per_cm3": 1.7e+21, "distance_to_the_next_valence_band_of_its_spin_eV": 0.08}, "ground_state": {"method": "r²SCAN", "program": "dft", "energy_above_hull_meV_per_atom": 12, "magnetic_order": "antiferromagnetic"}, "notes_on_the_results": {"notes": ["The gap of these bands, 0.97 eV, is well under HSE06's, 2.78, so their edges may be other states than the real ones, or have other shapes.", "The magnetic cell is twice as large as the crystal's primitive cell. That folds the bands, so the next band can be the same one, brought from another wavevector.", "The remaining notes are on the crystal's structure and ground state.", "The ground state's moments on plutonium are the spins alone, without the orbital moments that spin–orbit coupling brings. The real moments on plutonium, and their order, may be quite different, or they may vanish."], "on_the_method": {"known_error": "We have no test on magnets or on bands as narrow as its electrons' and holes', whose masses depend strongly on the functional, and whose real carriers often hop as small polarons."}}, "run_times": {"this_property": ["r²SCAN single point with band energies, 4 runs (14 atoms, 144 k-points, spin-polarised): from 92 s (bands at 176 k-points) to 2.6 min (bands at 320 k-points) on 16 vCPUs, summing to 8.6 min.", "BoltzTraP2, band interpolation and Boltzmann transport (14 atoms, 10 bands, 208 irreducible k-points): 5 s on 4 vCPUs (AMD EPYC).", "Together these used 2.3 vCPU-hours."]}}